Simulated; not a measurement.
{"series": "W in place of Ti at the grain boundaries of TiSi2 (C54)", "what_changes": "the boundary", "about": "These values are gathered from the members' own records, and the series may have further members that aren't given here. A pair of members is compared in the methods that have both. The methods disagree on it if two put it in opposite orders, each by more than any stated margin, and it's otherwise too close to tell if one is within that margin. Signs are counted likewise. A percentage is null where the mean size is within the margin. Agreement between methods doesn't show that they're right.", "quantities": [{"quantity": "segregation energy, in eV: the guest's lowest form at the boundary less its lowest in the bulk, so negative where it's bound", "methods_and_checks": ["r²SCAN relaxations, from a learned potential's search, with the other methods as single points on those structures, scaled to their own lattices. They're at 0 K, with one guest in a small periodic cell. A guest is kept to its named sort of site, in the bulk too, though it may prefer another. In our tests on 6 cases in conducting compounds, twice the area moved the lowest segregation energy by 0.03 eV on average (3% of the mean size, and at most 0.05 eV), and the change in the work of separation by 0.02 eV on average (2% of the mean size, and at most 0.03 eV). Harder searches on other potentials found a form over 0.05 eV lower, in the bulk or at the boundary, in 1 of 20 random cases, and on the faces in 1 of 20. The wider cells were of NiAl, RuAl and TiN, the searches were in those, ZrN and TaN, and neither had a silicide or an antisite. Too few measurements could be compared to pass or fail our segregation energies in conducting compounds. Against the only one, a loosely measured free energy in NiAl, r²SCAN bound the guest too strongly, by 438% of the measured size."], "members": [{"member": "(011) twin boundary", "r²SCAN": 0.09, "PBEsol": 0.09, "RPBE": 0.08}, {"member": "(131) twin boundary", "r²SCAN": 0.09, "PBEsol": 0.1, "RPBE": 0.08}, {"member": "(113) twin boundary", "r²SCAN": 0.02, "PBEsol": 0.06, "RPBE": 0.01}], "agreement": {"margin": 0.05, "all methods": {"on_each_member's_sign": {"agree": 2, "disagree": 0, "too_close_to_tell": 1}, "on_each_pair's_order": {"agree": 0, "disagree": 0, "too_close_to_tell": 3}}, "PBEsol against r²SCAN": {"on_each_member's_sign": {"agree": 2, "disagree": 0, "too_close_to_tell": 1}, "on_each_pair's_order": {"agree": 0, "disagree": 0, "too_close_to_tell": 3}, "mean_difference": 0.0167, "mean_absolute_difference_as_percent_of_the_mean_size": 25.0, "mean_absolute_difference_in_changes_between_members_as_percent_of_their_mean_size": null}, "RPBE against r²SCAN": {"on_each_member's_sign": {"agree": 2, "disagree": 0, "too_close_to_tell": 1}, "on_each_pair's_order": {"agree": 2, "disagree": 0, "too_close_to_tell": 1}, "mean_difference": -0.01, "mean_absolute_difference_as_percent_of_the_mean_size": 15.0, "mean_absolute_difference_in_changes_between_members_as_percent_of_their_mean_size": null}}}, {"quantity": "change in the ideal work of separation, in eV for each guest, when the boundary is parted into two free faces, with the guest in its lowest form on or just under either face", "methods_and_checks": ["r²SCAN relaxations, from a learned potential's search, with the other methods as single points on those structures, scaled to their own lattices. They're at 0 K, with one guest in a small periodic cell. A guest is kept to its named sort of site, in the bulk too, though it may prefer another. In our tests on 6 cases in conducting compounds, twice the area moved the lowest segregation energy by 0.03 eV on average (3% of the mean size, and at most 0.05 eV), and the change in the work of separation by 0.02 eV on average (2% of the mean size, and at most 0.03 eV). Harder searches on other potentials found a form over 0.05 eV lower, in the bulk or at the boundary, in 1 of 20 random cases, and on the faces in 1 of 20. The wider cells were of NiAl, RuAl and TiN, the searches were in those, ZrN and TaN, and neither had a silicide or an antisite. Too few measurements could be compared to pass or fail our changes to cohesion in conducting compounds. r²SCAN had the right sign for 0 of 2 guests that mechanical tests find to strengthen NiAl's boundaries, or for 2 of 2 with the guest left where the cut finds it. No other compound was checked."], "members": [{"member": "(011) twin boundary", "r²SCAN": -0.1, "PBEsol": -0.11, "RPBE": -0.11}, {"member": "(131) twin boundary", "r²SCAN": -0.11, "PBEsol": -0.08, "RPBE": -0.11}, {"member": "(113) twin boundary", "note": "So its faces are metastable, and the value of a guest that disturbs them is unsure by up to about 0.5 eV. ", "r²SCAN": -0.07, "PBEsol": -0.17, "RPBE": -0.1}], "agreement": {"margin": 0.05, "all methods": {"on_each_member's_sign": {"agree": 3, "disagree": 0}, "on_each_pair's_order": {"agree": 0, "disagree": 0, "too_close_to_tell": 3}}, "PBEsol against r²SCAN": {"on_each_member's_sign": {"agree": 3, "disagree": 0}, "on_each_pair's_order": {"agree": 0, "disagree": 0, "too_close_to_tell": 3}, "mean_difference": -0.0267, "mean_absolute_difference_as_percent_of_the_mean_size": 50.0, "mean_absolute_difference_in_changes_between_members_as_percent_of_their_mean_size": null}, "RPBE against r²SCAN": {"on_each_member's_sign": {"agree": 3, "disagree": 0}, "on_each_pair's_order": {"agree": 0, "disagree": 0, "too_close_to_tell": 3}, "mean_difference": -0.0133, "mean_absolute_difference_as_percent_of_the_mean_size": 14.3, "mean_absolute_difference_in_changes_between_members_as_percent_of_their_mean_size": null}}}]}